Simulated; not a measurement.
{"formula": "MoIr2Al8", "space_group": "Immm", "property": "orbital make-up of the electronic states", "method": {"name": "r²SCAN, with Löwdin's projections of the states", "program": "our DFT code", "known_error": "In our tests on 61 crystals, our DFT code and VASP agreed within 0.05 eV on a centre and 1 point on a share nine times in ten, but another choice of orbitals often changes a share by 10 to 60% of itself, and typically moves a centre by 0.1 eV, or by 0.3 for an early metal's d and 0.7 for a metal's p."}, "notes": ["Our DFT code projects the states on free atoms' orbitals, made orthogonal by Löwdin's method, and our own script averages over energy, so counts and shares are approximate.", "A shell's centre is the mean energy of the middle 80% of its filled states, over all its element's atoms, and its marks are the means around their 10% and 90% points. Its count includes its share of the bonds, so a formally empty shell has one too.", "Energies are from the Fermi level, and states are counted down to −12 eV, or −17 for Mo 4d and Al 3p. A shell may have gaps between its marks, so its centre is a mean and needn't be a level. Weight in a distant band can pull a mark far out, and the centre too.", "Densities of states are of both spins, and are converged to about 5%, except beside narrow peaks and in dips. Those at the Fermi level are averaged over about 0.1 eV, so beside a steep edge they take in its tail.", "The rest of the states lies in shells that aren't named, such as most elements' outer s, or in no orbital, as between the atoms. Most metals' empty p shells aren't projected on, so their neighbours' counts and shares take in part of that weight.", "These states are calculated without spin–orbit coupling, which would split Ir 5d.", "The remaining notes are on the crystal's structure and ground state.", "r²SCAN can give a metal moments that are too large, or that the real one lacks, and can choose the wrong order."], "caution": "The crystal's structure or ground state is in some doubt; see the notes after the results.", "values": {"filled_shells": {"Mo 4d": {"electrons_per_atom": 5.8, "centre_eV": -2.64, "lower_mark_eV": -5.6, "upper_mark_eV": -0.9}, "Ir 5d": {"electrons_per_atom": 8.2, "centre_eV": -3.91, "lower_mark_eV": -6.1, "upper_mark_eV": -2.0}, "Al 3p": {"electrons_per_atom": 2.1, "centre_eV": -4.64, "lower_mark_eV": -8.9, "upper_mark_eV": -1.4}}, "states_at_the_fermi_level_per_eV_per_atom": 0.12, "mean_states_per_eV_per_atom_in_ranges_from_the_fermi_level": {"−1.5 to 0 eV": 0.26, "−0.3 to 0 eV": 0.11, "0 to 0.3 eV": 0.15, "0 to 1.5 eV": 0.33}, "shares_at_the_fermi_level_percent": {"Al 3p": 48, "Mo 4d": 19, "Ir 5d": 17, "the rest": 16}, "states_at_the_fermi_level_per_eV_per_atom_of_its_element": {"Mo 4d": 0.25, "Ir 5d": 0.11, "Al 3p": 0.08}}, "structure": {"cell": {"a": 4.043, "b": 7.453, "c": 11.008}, "sites": [["Mo", "2a", 0, 0, 0], ["Ir", "4i", 0, 0, 0.2987], ["Al", "4h", 0, 0.1876, 0.5], ["Al", "4j", 0.5, 0, 0.1501], ["Al", "8l", 0, 0.2801, 0.1598]], "relaxed_in": "r²SCAN", "starting_structure": "a calculated one from the Alexandria database"}, "ground_state": {"method": "r²SCAN", "program": "our DFT code", "energy_above_hull_meV_per_atom": 12, "magnetic_order": "ferromagnetic", "kind_of_order_is_decided_in_this_method": false}, "notes_on_the_results": {"notes": ["Within 1.5 eV of the Fermi level the density of states, per eV and atom and averaged over about 0.1 eV, is highest (0.49) at +1.20 eV. Within 1.5 eV of the Fermi level it is lowest (0.11) at −0.10 eV.", "The remaining notes are on the crystal's structure and ground state.", "The magnetic order is undecided, since the lowest states are too close to rank with confidence."]}, "run_times": {"this_property": ["Our DFT code, r²SCAN single point with density of states (11 atoms, 10×10×10 k-mesh, 19×19×19 k-mesh for the density of states, spin-polarised): 89 s on 16 vCPUs (AMD EPYC)."]}}